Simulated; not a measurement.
{"formula": "Pb5Cu2(CO3)(SO4)3(OH)6", "space_group": "Pmn2_1", "property": "band gap", "method": {"name": "HSE06, without phonons or spin–orbit coupling, but for the values that name the coupling", "program": "dft", "known_error": "In our tests on nine magnetic oxides of copper, HSE06's gap was always wider than the measured one, by 1.4 eV on average."}, "notes": ["HSE06's band edges were sought on its k-mesh, at points where the ground state's bands lie at or near their edges, and where its own levels pointed to a narrower gap. So a place that symmetry doesn't fix is usually taken from those bands, and is only rough.", "Excitations within a partly filled d shell can absorb light far below this gap.", "That is with the moments along c, and is only an estimate, since a magnet's band edges may be other states in the two methods.", "Coordinates of k are in the reciprocal axes of the conventional cell.", "The remaining notes are on the crystal's structure and ground state.", "r²SCAN binds monovalent Cu in oxides too weakly against divalent Cu and the metal, by about 0.1 eV for each Cu atom in our test against measurement. So it makes Cu₂O unstable against CuO and Cu, though the real one is stable.", "r²SCAN+rVV10 can choose the wrong magnetic order, or give one to a crystal that really has none."], "caution": "The crystal's structure or ground state is in some doubt; see the notes after the results.", "values": {"band_gap_eV": 4.35, "gap_type": "indirect", "valence_top_at": "Γ", "conduction_bottom_at": "zone-boundary point k = (0.5, 0, 0.5)", "least_direct_gap_eV": 4.38, "least_direct_gap_at": "near k = (0, 0, 0.33)", "band_gap_with_spin_orbit_eV": 4.29, "sizes_of_the_largest_moments_within_atomic_spheres_μB": {"Cu": 0.77}}, "structure": {"cell": {"a": 19.992, "b": 7.056, "c": 6.541}, "sites": [["Pb", "2a", 0, 0.0949, 0], ["Pb", "4b", 0.0991, 0.4127, 0.465], ["Pb", "4b", 0.1629, 0.8906, 0.4272], ["Cu", "4b", 0.2491, 0.4895, 0.2017], ["H", "4b", 0.1326, 0.6285, 0.1182], ["H", "4b", 0.1374, 0.6675, 0.7847], ["H", "4b", 0.2515, 0.2441, 0.4668], ["C", "2a", 0, 0.8426, 0.4195], ["S", "2a", 0, 0.5684, 0.9656], ["S", "4b", 0.1628, 0.1222, 0.9541], ["O", "2a", 0, 0.0151, 0.3559], ["O", "2a", 0, 0.4408, 0.1504], ["O", "2a", 0, 0.4399, 0.7849], ["O", "4b", 0.0551, 0.7547, 0.4534], ["O", "4b", 0.06, 0.6914, 0.9667], ["O", "4b", 0.1157, 0.1818, 0.1197], ["O", "4b", 0.1236, 0.101, 0.7634], ["O", "4b", 0.1609, 0.6026, 0.2368], ["O", "4b", 0.1639, 0.632, 0.6659], ["O", "4b", 0.1939, 0.9409, 1.015], ["O", "4b", 0.2159, 0.2666, 0.9296], ["O", "4b", 0.2263, 0.362, 0.4576]], "relaxed_in": "r²SCAN+rVV10", "starting_structure": "a measured one from the Crystallography Open Database"}, "ground_state": {"method": "r²SCAN+rVV10", "program": "dft", "energy_above_hull_meV_per_atom": 6, "band_gap_eV": 1.9, "band_gap_with_spin_orbit_eV": 1.84, "magnetic_order": "antiferromagnetic"}, "notes_on_the_results": {"notes": ["The gap with spin–orbit coupling is HSE06's, less the 0.06 eV that the coupling takes from the gap in r²SCAN+rVV10 on this structure.", "The remaining notes are on the crystal's structure and ground state.", "In rougher runs, whose k-points may differ, another magnetic order lies only 1.7 meV per Cu above the one that is given, and has a gap in r²SCAN+rVV10 that is about 0.4 eV narrower."]}, "run_times": {"this_property": ["HSE06 single point with band energies (76 atoms, 9 k-points, bands at 2 k-points, spin-polarised): 3.5 min on 32 vCPUs (Intel Xeon)."]}}